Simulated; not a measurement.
{"formula": "TlIF4", "space_group": "C2/c", "property": "orbital make-up of the electronic states", "method": {"name": "r²SCAN, with Löwdin's projections of the states", "program": "our DFT code", "known_error": "In our tests on 61 crystals, our DFT code and VASP agreed within 0.05 eV on a centre and 1 point on a share nine times in ten, but another choice of orbitals often changes a share by 10 to 60% of itself, and typically moves a centre by 0.1 eV, or by 0.3 for an early metal's d and 0.7 for a metal's p."}, "notes": ["Our DFT code projects the states on free atoms' orbitals, made orthogonal by Löwdin's method, and our own script averages over energy, so counts and shares are approximate.", "A shell's centre is the mean energy of the middle 80% of its filled states, over all its element's atoms, and its marks are the means around their 10% and 90% points. Its count includes its share of the bonds, so a formally empty shell has one too.", "What a shell has below the lowest energy that is counted, as in the 2s bands of N, O and F, is left out, so its count can be short.", "Energies are from the valence-band top, and states are counted down to −12 eV, or −17 for Tl 6s. A shell may have gaps between its marks, so its centre is a mean and needn't be a level. Weight in a distant band can pull a mark far out, and the centre too.", "The shares of the highest filled and the lowest empty state are means over any states that are degenerate with them. Those within 0.3 eV can differ, since a flatter band nearby can outweigh that state.", "The rest of the states lies in shells that aren't named, such as most elements' outer s, or in no orbital, as between the atoms.", "These states are calculated without spin–orbit coupling, which would split I 5p and Tl 6p.", "The remaining notes are on the crystal's structure and ground state.", "The gap of a halide in r²SCAN is typically 25 to 35% too narrow, by our tests."], "caution": "The crystal's structure or ground state is in some doubt; see the notes after the results.", "values": {"filled_shells": {"Tl 6s": {"electrons_per_atom": 1.9, "centre_eV": -2.32, "lower_mark_eV": -5.1, "upper_mark_eV": -1.0}, "Tl 6p": {"electrons_per_atom": 0.3, "centre_eV": -3.75, "lower_mark_eV": -5.7, "upper_mark_eV": -1.9}, "I 5p": {"electrons_per_atom": 3.0, "centre_eV": -3.15, "lower_mark_eV": -6.5, "upper_mark_eV": -0.1}, "F 2p": {"electrons_per_atom": 5.5, "centre_eV": -3.69, "lower_mark_eV": -5.9, "upper_mark_eV": -2.1}}, "shares_within_0.3_eV_of_the_valence_band_top_percent": {"I 5p": 65, "F 2p": 32, "Tl 6s": 2, "the rest": 1}, "shares_within_0.3_eV_of_the_conduction_band_bottom_percent": {"I 5p": 51, "F 2p": 20, "Tl 6p": 20, "the rest": 8}, "shares_of_the_highest_filled_state_percent": {"I 5p": 53, "F 2p": 38, "Tl 6s": 9, "the rest": 1}, "shares_of_the_lowest_empty_state_percent": {"I 5p": 45, "Tl 6p": 28, "F 2p": 17, "the rest": 10}}, "structure": {"cell": {"a": 13.175, "b": 4.484, "c": 9.19, "beta": 103.6}, "sites": [["Tl", "4e", 0, 0.0911, 0.25], ["I", "4c", 0.25, 0.25, 0], ["F", "8f", 0.131, 0.0203, 0.0557], ["F", "8f", 0.1404, 0.4523, 0.8353]], "relaxed_in": "r²SCAN", "starting_structure": "a calculated one from the Alexandria database"}, "ground_state": {"method": "r²SCAN", "program": "our DFT code", "energy_above_hull_meV_per_atom": 66, "magnetic_order": "none"}, "notes_on_the_results": {"notes": ["The remaining notes are on the crystal's structure and ground state.", "The crystal's relaxation moved far from the starting structure."]}, "run_times": {"this_property": ["Our DFT code, r²SCAN single point with density of states (12 atoms, 108 k-points, 1,183-point k-mesh for the density of states): 18 s on 16 vCPUs (AMD EPYC)."]}}